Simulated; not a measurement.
{"formula": "Ta2SeS2", "space_group": "P2_1/m", "property": "band gap", "method": {"name": "HSE06, without phonons or spin–orbit coupling, but for the values that name the coupling", "program": "dft", "known_error": "In our tests HSE06 closed several narrow gaps, of up to 0.3 eV, and an optical one of 0.75 eV. A zero can also be false where the real crystal has a lower symmetry."}, "notes": ["The calculation keeps the crystal's symmetry, so it could miss a gap that needs orbitals or charges to order, or atoms to pair."], "structure": {"cell": {"a": 6.346, "b": 3.401, "c": 9.041, "beta": 104.09}, "sites": [["Ta", "2e", 0.1203, 0.25, 0.1312], ["Ta", "2e", 0.3261, 0.25, 0.5096], ["Se", "2e", 0.9731, 0.25, 0.659], ["S", "2e", 0.5136, 0.25, 0.3019], ["S", "2e", 0.7381, 0.25, 0.0101]], "relaxed_in": "r²SCAN", "starting_structure": "a calculated one from the Alexandria database"}, "values": {"band_gap_eV": 0.0, "band_gap_with_spin_orbit_eV": 0.0}, "ground_state": {"method": "r²SCAN", "program": "dft", "energy_above_hull_meV_per_atom": 28, "band_gap_eV": 0.0, "band_gap_with_spin_orbit_eV": 0.0, "magnetic_order": "none"}, "notes_on_the_results": {"notes": ["When HSE06 is made self-consistent with spin–orbit coupling, there is still no gap."]}, "run_times": {"this_property": ["HSE06 single point with band energies (10 atoms, 80 k-points, bands at 11 k-points): 24 s on 16 vCPUs (AMD EPYC).", "HSE06 single point (10 atoms, 80 k-points): 24 s on 16 vCPUs (AMD EPYC).", "r²SCAN+SOC single point with band energies (10 atoms, 144 k-points, with a search for the band edges over many further k-points): 47 s on 16 vCPUs (AMD EPYC).", "HSE06+SOC single point with band energies (10 atoms, 80 k-points, bands at 3 k-points): 2.1 min on 32 vCPUs (AMD EPYC).", "Together these used 93 vCPU-minutes."]}}